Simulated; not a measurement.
{"what": "The least recoil energy that knocks Si(CH₃) off a surface, as in sputtering and in the ion step of plasma atomic layer etching", "surface": "α-cristobalite SiO₂(101) with 4.9 Si–CH₃ per nm²", "kick": "It's given to the group Si(CH₃), led by its Si, along the outward normal. All its atoms get the same velocity, whereas a real collision usually hits one. Of a recoil of the Si alone, only 65% would be the motion of the group as a whole, so its threshold could be quite different.", "series": "Other records change the material, its ending, the modifier, its coverage, the kicked atoms or the angle.", "method": "Born–Oppenheimer molecular dynamics in plane-wave PAW DFT, with r²SCAN in VASP, a cutoff of 400 eV and no dipole correction. It has Γ alone, Gaussian smearing of 0.08 eV, whose free energy it follows, and the PAW files C, H, O and Si.", "search": "The kicked atoms are given one common velocity, and the rest start still, at 0 K. Velocity Verlet moves them on VASP's forces, with no thermostat and a time step that keeps each move under about 0.1 Å. As bonds stretch, the electrons are solved again from spin-polarised starts, and a lower state is taken. A trial near the threshold then goes back to about where that state became the lower. The energy that it still gains is added to the outward motion of the kicked atoms and their ligands. A trial ends once the leading atom has turned back, or has come clear, with whatever it carries, by 2.5 Å more than the covalent radii's sum and at least 4 Å, or by 0.8 Å less once it's over the whole slab and pulled by under 0.2 eV/Å. One that does neither in 1.6 ps or 700 steps, or that nears the slab's next image, counts as not leaving. One that is clear counts as leaving if it has energy to spare. That is its kinetic energy along the normal, less the binding that remains and the numerical drift of the total energy, of which a hot molecule, or one with atoms that weren't kicked, is charged only its rise's share. The binding comes from the slab and the fragment calculated apart, each neutral and as it stands. Kicks are tried until one that takes it off and one that doesn't lie within 6%. That assumes that a stronger kick never does less, which can fail where the atom runs into others or can take them with it. Where that seemed likely, a weaker kick was tried too.", "limits": "This is one site and one direction, and counts only the first flight. What leaves is taken to be neutral, and the electrons stay in their lowest state that was found. Their total spin is free to change, which a real flight may be too quick for, and would then cost more. There are no vibrations, which would spread the threshold, and no spin–orbit coupling, which would lower it for a heavy open-shell atom. It isn't the ion energy at which sputtering begins, since an ion passes on only part of its energy, and that has to be turned outwards.", "check_against_measurements": "Three thresholds in r²SCAN were checked against electron-beam damage. A threshold's largest part is the energy to free an atom, which was checked by 24 elements' cohesive energies, without zero-point or spin–orbit terms. In r²SCAN those are a mean of 0.36 eV (6%) off, and the differences between elements 0.51 eV (25%), of which 94% have the right sign. The three thresholds meet the marks that were set beforehand, and those differences miss theirs, of 20%. Neither check has a surface of this sort, so it's unchecked.", "slab": "C₈H₃₂O₅₆Si₃₂, over 163 Å². The slab was cut from the bulk crystal, with two sheets of tetrahedra. Its lowest layers are held at the bulk's places, and their cut bonds are capped with H. Its top was annealed with the learned potential PET-MAD-S 1.6, and r²SCAN+rVV10 then chose among several forms. Its lattice is r²SCAN+rVV10's, from our DFT code. Its free atoms were relaxed in r²SCAN in VASP, to a largest force of 0.03 eV/Å.", "threshold_in_r²SCAN": {"eV": 26.6, "between_eV": [25.92, 27.35], "found": "as the middle of those two kicks, to within 2.7%", "the_Si_leaves_just_above_it_as": "SiO"}, "doubts": ["Some of these results are doubtful; see the notes after them."], "the_kicked_atoms": {"about": "In r²SCAN, before the kick. Bonds are judged by distance, up to 1.25 times the covalent radii's sum, but none is counted between a compound's cations, and only one for an H on a non-metal. Bader's charges scatter by about 0.1 e between like atoms.", "kicked_mass_Da": 43.1, "depth_of_the_Si_under_the_highest_atom_Å": 2.42, "bonds_to_the_rest_Å": {"Si–O": [1.62, 1.62, 1.63]}, "bonds_within_the_group_Å": {"Si–C": [1.84], "C–H": [1.09, 1.09, 1.09]}, "Bader_charges_e": {"the_kicked_Si": 3.12, "the_whole_group": 2.44, "mean_of_the_atoms_that_hold_it": {"O": -1.62}}, "the_slab's_gap_on_these_k_points_eV": 6.76}, "frozen_removal_energy": {"about": "The energy to take the kicked atoms far away with every atom frozen, theirs and the slab's, as single points on the r²SCAN structure. The slab and the free atoms are each neutral, and each the lowest that a few starting spins led to. The other methods start from r²SCAN's electronic states, and only rVV10 has long-range dispersion. Nothing relaxes, so it's more than a desorption energy.", "eV": {"r²SCAN": 16.27, "r²SCAN+rVV10": 16.51, "PBEsol": 16.39, "RPBE": 14.79, "HSE06": 16.14}, "the_methods": "agree that it costs energy", "spread_eV": 1.71, "spread_%_of_r²SCAN's": 10.5, "moments_in_r²SCAN_μB": {"free Si(CH₃)": 1, "the slab that is left": 3.0}}, "trials_in_r²SCAN": [{"kick_eV": 23.08, "outcome": "the Si turned back", "kicked_atoms_that_tore_off_the_Si": ["CH₃"], "others_that_flew_clear_and_were_taken_out": ["CH₃, with 5.24 eV along the normal"], "after_fs": 55, "steps_calculated": 53, "highest_rise_of_the_group's_centre_Å": 2.55, "gained_by_changes_of_spin_state_eV": 0.02, "drift_of_the_total_energy_%_of_the_kick": 0.5}, {"kick_eV": 25.92, "outcome": "the Si turned back", "kicked_atoms_that_tore_off_the_Si": ["CH₃"], "others_that_flew_clear_and_were_taken_out": ["CH₃, with 6.35 eV along the normal"], "after_fs": 67, "steps_calculated": 64, "highest_rise_of_the_group's_centre_Å": 2.77, "gained_by_changes_of_spin_state_eV": 0.02, "drift_of_the_total_energy_%_of_the_kick": 0.6}, {"kick_eV": 27.35, "outcome": "SiO leaves", "kicked_atoms_that_tore_off_the_Si": ["CH₃"], "others_that_flew_clear_and_were_taken_out": ["CH₃, with 6.81 eV along the normal"], "after_fs": 336, "steps_calculated": 243, "highest_rise_of_the_group's_centre_Å": 4.41, "kinetic_energy_along_the_normal_eV": 0.32, "binding_that_remains_eV": 0.05, "spare_eV": 0.13, "gained_by_changes_of_spin_state_eV": 0.03, "drift_of_the_total_energy_%_of_the_kick": 2.6}, {"kick_eV": 28.85, "outcome": "SiO leaves", "kicked_atoms_that_tore_off_the_Si": ["CH₃"], "others_that_flew_clear_and_were_taken_out": ["CH₃, with 7.23 eV along the normal"], "after_fs": 261, "steps_calculated": 196, "highest_rise_of_the_group's_centre_Å": 5.12, "kinetic_energy_along_the_normal_eV": 0.74, "binding_that_remains_eV": 0.06, "spare_eV": 0.54, "gained_by_changes_of_spin_state_eV": 0.01, "drift_of_the_total_energy_%_of_the_kick": 1.7}], "the_slowest_flight_that_left": {"about": "In r²SCAN, after the kick of 27.35 eV. The rise, the kinetic energy and the pull are along the normal, for the centre of mass of the kicked atoms with any ligands that hung on them, less any that have broken away. Their moment is that within the PAW spheres, which hold only part of it.", "columns": ["fs", "rise_Å", "kinetic_energy_eV", "the_cell's_potential_energy_eV", "pull_back_eV_per_Å", "moment_μB"], "rows": [[4.89, 0.53, 24.32, 2.94, 9.91, 0.0], [9.84, 1.02, 18.74, 7.69, 12.22, 0.0], [15.82, 1.52, 13.0, 12.05, 9.6, 0.22], [23.05, 2.02, 9.29, 14.56, 6.52, 0.51], [31.38, 2.51, 6.09, 15.9, 6.78, 0.5], [220.41, 3.0, 0.25, 16.02, -0.95, 0.0], [259.41, 3.5, 0.23, 16.84, 1.94, 0.0], [302.91, 4.01, 0.2, 16.36, -0.91, 0.0]], "hardest_pull_eV_per_Å": 12.22, "at_a_rise_of_Å": 1.02, "as_SiO_comes_clear": {"angle_from_the_normal_deg": 29, "kinetic_energy_of_its_sideways_motion_eV": 0.1, "kinetic_energy_of_its_rotation_and_vibration_eV": 0.15, "kinetic_energy_of_the_slab_eV": 3.76, "largest_move_of_an_atom_of_the_slab_Å": 2.06}}, "tests_of_the_method": {"The frozen removal energy in r²SCAN on a shifted 2×2 mesh": {"eV": 16.27, "difference_eV": 0.0, "difference_%": 0.0}}, "structure": {"about": "In Å, with atoms counted from 0.", "cell": [[12.857, 0.0, 0.0], [-2.052, 12.692, 0.0], [0.0, 0.0, 23.3]], "symbols": ["O", "O", "O", "O", "Si", "Si", "Si", "Si", "O", "O", "O", "O", "Si", "Si", "Si", "Si", "O", "O", "O", "O", "O", "O", "O", "O", "Si", "Si", "Si", "Si", "O", "O", "O", "O", "Si", "Si", "Si", "Si", "O", "O", "O", "O", "O", "O", "O", "O", "O", "O", "O", "O", "O", "O", "O", "O", "Si", "Si", "Si", "Si", "O", "O", "O", "O", "Si", "Si", "Si", "Si", "O", "O", "O", "O", "O", "O", "O", "O", "Si", "Si", "Si", "Si", "O", "O", "O", "O", "Si", "Si", "Si", "Si", "O", "O", "O", "O", "H", "H", "H", "H", "H", "H", "H", "H", "C", "C", "C", "C", "H", "H", "H", "H", "H", "H", "H", "H", "H", "H", "H", "H", "C", "C", "C", "C", "H", "H", "H", "H", "H", "H", "H", "H", "H", "H", "H", "H"], "positions": [[7.535, 10.621, 3.332], [5.86, 1.102, 3.332], [11.262, 7.448, 3.332], [2.133, 4.275, 3.332], [8.264, 12.061, 3.355], [6.589, 2.542, 3.355], [-0.866, 8.888, 3.355], [2.862, 5.715, 3.355], [9.266, 0.518, 3.774], [5.539, 3.691, 3.774], [10.942, 10.037, 3.774], [1.812, 6.864, 3.774], [3.929, 9.813, 3.843], [2.254, 0.294, 3.843], [7.656, 6.64, 3.843], [11.383, 3.467, 3.843], [5.402, 9.162, 3.898], [1.675, 12.335, 3.898], [9.129, 5.989, 3.898], [0.0, 2.816, 3.898], [4.058, 11.358, 4.29], [2.383, 1.84, 4.29], [7.785, 8.186, 4.29], [11.512, 5.013, 4.29], [6.907, 9.536, 4.345], [5.232, 0.017, 4.345], [10.634, 6.363, 4.345], [1.505, 3.19, 4.345], [9.48, 12.096, 4.414], [7.806, 2.577, 4.414], [0.351, 8.923, 4.414], [4.078, 5.75, 4.414], [9.102, 1.72, 4.848], [5.375, 4.893, 4.848], [10.777, 11.239, 4.848], [1.648, 8.066, 4.848], [2.953, 9.018, 4.861], [-0.774, 12.191, 4.861], [6.68, 5.845, 4.861], [10.407, 2.672, 4.861], [6.938, 10.135, 5.85], [5.263, 0.617, 5.85], [10.665, 6.962, 5.85], [1.536, 3.789, 5.85], [8.897, 1.139, 6.337], [5.17, 4.312, 6.337], [10.572, 10.658, 6.337], [1.442, 7.486, 6.337], [5.665, 8.454, 7.405], [1.938, 11.626, 7.403], [9.393, 5.28, 7.404], [0.263, 2.108, 7.405], [6.42, 9.878, 7.359], [4.745, 0.359, 7.359], [10.147, 6.705, 7.359], [1.018, 3.533, 7.359], [5.396, 11.046, 7.797], [3.721, 1.526, 7.799], [9.123, 7.872, 7.798], [-0.006, 4.7, 7.796], [9.538, 1.275, 7.815], [5.811, 4.448, 7.815], [-1.643, 10.794, 7.815], [2.084, 7.622, 7.816], [11.002, 0.598, 7.849], [7.276, 3.771, 7.85], [-0.179, 10.118, 7.849], [3.548, 6.945, 7.85], [2.233, 9.17, 8.261], [-1.495, 12.342, 8.261], [5.959, 5.996, 8.261], [9.687, 2.823, 8.261], [5.034, 7.327, 8.385], [1.308, 10.501, 8.385], [8.762, 4.154, 8.385], [12.489, 0.981, 8.385], [7.638, 9.91, 8.427], [5.963, 0.391, 8.427], [11.364, 6.736, 8.427], [2.236, 3.564, 8.427], [5.222, 12.239, 8.886], [3.547, 2.721, 8.887], [8.949, 9.066, 8.887], [-0.18, 5.893, 8.886], [8.57, 0.522, 8.862], [4.843, 3.695, 8.862], [10.246, 10.041, 8.862], [1.115, 6.869, 8.862], [8.755, 12.333, 2.0], [7.08, 2.814, 2.0], [-0.375, 9.16, 2.0], [3.353, 5.987, 2.0], [3.405, 9.703, 2.474], [1.73, 0.184, 2.474], [7.132, 6.53, 2.474], [10.859, 3.357, 2.474], [4.951, 7.893, 10.137], [1.224, 11.069, 10.136], [8.679, 4.722, 10.136], [12.404, 1.546, 10.138], [4.778, 7.045, 10.807], [1.028, 10.225, 10.804], [8.483, 3.878, 10.805], [12.231, 0.699, 10.807], [5.863, 8.4, 10.458], [2.145, 11.556, 10.462], [9.6, 5.209, 10.463], [0.459, 2.054, 10.459], [4.119, 8.592, 10.26], [0.407, 11.786, 10.252], [7.862, 5.439, 10.253], [11.572, 2.245, 10.26], [5.052, 11.608, 10.608], [3.375, 2.093, 10.61], [8.778, 8.439, 10.61], [-0.349, 5.262, 10.608], [4.254, 10.87, 10.707], [2.566, 1.368, 10.713], [7.97, 7.712, 10.713], [11.71, 4.524, 10.707], [5.987, 11.13, 10.916], [4.304, 1.602, 10.915], [9.708, 7.948, 10.914], [0.587, 4.784, 10.914], [4.85, 12.425, 11.308], [3.187, 2.914, 11.309], [8.59, 9.259, 11.309], [-0.551, 6.078, 11.308]], "held_atoms": [0, 1, 2, 3, 4, 5, 6, 7, 8, 9, 10, 11, 12, 13, 14, 15, 16, 17, 18, 19, 20, 21, 22, 23, 24, 25, 26, 27, 28, 29, 30, 31, 88, 89, 90, 91, 92, 93, 94, 95], "kicked_atoms": [80, 112, 116, 120, 124], "direction_of_the_kick": [0, 0, 1], "moves_of_over_0.2_Å_by_the_end_of_the_trial_at_27.35_eV": {"O 39": [0.11, -0.19, 0.03], "O 41": [-0.25, 0.05, 0.02], "O 42": [0.03, -0.3, 0.11], "O 43": [-0.15, -0.13, 0.04], "O 44": [-0.1, -0.17, -0.13], "O 45": [0.15, 0.24, -0.02], "O 46": [-0.13, 0.22, -0.01], "O 47": [0.13, 0.16, 0.05], "O 48": [0.15, 1.12, 0.74], "O 49": [0.5, 0.12, 0.63], "O 50": [0.56, -0.63, 0.25], "O 51": [0.31, -0.3, 0.24], "Si 52": [0.64, 0.6, 0.17], "Si 53": [0.45, 0.04, 0.08], "Si 54": [0.29, -0.52, 0.12], "Si 55": [0.26, -0.28, 0.09], "O 56": [1.81, 0.91, 0.33], "O 57": [1.3, 0.2, 0.52], "O 58": [0.18, -0.64, 0.17], "O 59": [0.57, -0.22, 0.45], "Si 60": [-0.04, -0.37, -0.24], "Si 61": [0.06, 0.62, -0.07], "Si 63": [0.11, 0.27, 0.05], "O 64": [0.06, 0.3, -0.37], "O 65": [0.12, 0.64, 0.29], "O 66": [0.15, 0.81, -0.31], "O 67": [0.2, 1.01, -0.02], "O 68": [-0.56, 0.09, 0.28], "O 69": [-0.63, -0.34, 0.45], "O 70": [0.01, 0.69, -0.34], "O 71": [-0.6, -0.55, 0.12], "Si 72": [0.19, 0.75, 0.08], "Si 73": [-0.08, 0.31, 0.2], "Si 74": [0.12, -0.27, 0.2], "O 76": [0.77, -0.15, -0.28], "O 77": [0.83, -0.1, -0.58], "O 78": [0.31, -0.35, 0.04], "O 79": [0.51, -0.58, -0.37], "Si 80": [1.6, 1.43, 4.41], "Si 81": [0.51, 0.15, 0.04], "Si 82": [0.48, -0.4, -0.24], "Si 83": [0.43, -0.06, 0.14], "O 84": [2.09, 0.47, 4.65], "O 85": [-0.06, 0.63, -0.1], "O 86": [0.66, -0.78, -0.54], "O 87": [0.39, -0.07, -0.04], "C 96": [0.49, -0.1, 0.14], "C 97": [-0.48, 0.0, 0.24], "C 98": [0.75, -0.69, 0.25], "C 99": [-0.2, -0.08, -0.02], "H 100": [0.02, -0.09, -0.24], "H 101": [-1.26, 0.4, -0.21], "H 102": [0.39, -0.64, 0.1], "H 103": [0.21, -0.13, -0.12], "H 104": [0.6, -0.94, -0.01], "H 105": [-0.65, -0.95, 0.56], "H 106": [0.88, -1.47, -0.09], "H 107": [-0.4, 0.18, -0.03], "H 108": [1.1, 0.04, 0.68], "H 109": [0.28, 0.33, 0.42], "H 110": [1.44, -0.46, 0.66], "H 111": [-0.35, -0.47, 0.19], "C 112": [0.08, 0.21, 4.13], "C 113": [0.38, 0.23, 0.04], "C 114": [0.35, 0.26, -0.16], "C 115": [0.31, -0.03, 0.15], "H 116": [0.07, 0.36, 3.6], "H 117": [0.57, 0.05, -0.05], "H 118": [0.16, 0.67, 0.02], "H 119": [0.66, -0.27, -0.1], "H 120": [0.15, 0.29, 3.85], "H 121": [0.4, 0.49, 0.22], "H 123": [0.28, 0.29, 0.43], "H 124": [0.09, 0.41, 3.74], "H 126": [0.72, 0.45, -0.49], "H 127": [-0.2, -0.26, 0.03]}}, "notes_on_the_results": {"doubts": ["A kick of 23.08 eV already tears CH₃ off the Si, which stays. So the kick that the Si needs doesn't show how strongly it's held."]}, "run_times": ["r²SCAN relaxation in VASP (128 atoms): 474 s on 32 vCPUs (AMD EPYC).", "single point in VASP (r²SCAN), 6 runs (122 to 128 atoms): 78 to 930 s each on 32 vCPUs (AMD EPYC).", "single points of a free atom or molecule in VASP, in several spin states (r²SCAN), 3 runs (2 to 5 atoms): 36 to 136 s each on 16 vCPUs (AMD EPYC).", "a leg of a r²SCAN trajectory in VASP, 17 runs (128 atoms): 287 to 4,834 s each on 32 vCPUs (AMD EPYC, Intel Xeon).", "single points in VASP (r²SCAN, r²SCAN+rVV10, PBEsol, RPBE), 2 runs (123 to 128 atoms): 178 to 531 s each on 32 vCPUs (AMD EPYC).", "single points of a free atom or molecule in VASP, in several spin states (r²SCAN, r²SCAN+rVV10, PBEsol, RPBE) (5 atoms): 80 s on 16 vCPUs (AMD EPYC).", "r²SCAN single point in VASP, with Bader's charges by critic2 (128 atoms): 81 s on 32 vCPUs (AMD EPYC).", "single points in VASP (r²SCAN, HSE06), 2 runs (123 to 128 atoms): 596 to 896 s each on 32 vCPUs (AMD EPYC).", "single points of a free atom or molecule in VASP, in several spin states (r²SCAN, HSE06) (5 atoms): 68 s on 16 vCPUs (AMD EPYC)."]}